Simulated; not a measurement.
{"formula": "TmNiGe2", "space_group": "Cmcm", "property": "Bader charges", "method": {"name": "r²SCAN, with Bader's analysis of the density", "program": "our DFT code", "known_error": "In our tests on ten compounds of lanthanides with 4f in the core, our DFT code's charge on the lanthanide was 0.03 to 0.08 e higher than VASP's, and no other element's differed by more."}, "notes": ["Sites are numbered by element in the order of the structure's list, and are given only where an element's atoms differ by 0.05 e or more.", "A Bader charge is not an oxidation state: in a salt it's usually smaller, and in an alloy it also counts how the atoms share the space.", "Our own script averages the atoms' charges, and gives any maximum of the density on a bond between two like atoms of a non-metal or metalloid to those atoms.", "Electrons between the atoms, as in an electride, count as an atom's unless the density has a maximum there.", "The remaining notes are on the crystal's structure and ground state.", "A real form can lie above another if it is made at high pressure or temperature. DFT can also misrank two forms, as r²SCAN puts rutile above anatase, and hcp Co above bcc.", "Tm is calculated as trivalent, with its 4f electrons held in the core, so their moment and levels are left out. Its PAW file is pslibrary's, regenerated with an added f projector that was set by agreement with VASP."], "caution": "The crystal's structure or ground state is in some doubt; see the notes after the results.", "structure": {"cell": {"a": 3.995, "b": 16.76, "c": 4.079}, "sites": [["Tm", "4c", 0, 0.108, 0.25], ["Ni", "4c", 0, 0.3237, 0.25], ["Ge", "4c", 0, 0.4589, 0.25], ["Ge", "4c", 0, 0.7485, 0.25]], "relaxed_in": "r²SCAN", "starting_structure": "a calculated one from the Materials Project"}, "values": {"mean_charges_e": {"Tm": 1.66, "Ni": -0.61, "Ge": -0.52}, "charges_of_unlike_sites_e": {"Ge1": -0.82, "Ge2": -0.23}, "mean_basin_volumes_Å3": {"Tm": 15.6, "Ni": 14.2, "Ge": 19.2}}, "ground_state": {"method": "r²SCAN", "program": "our DFT code", "energy_above_hull_meV_per_atom": 14, "magnetic_order_without_4f_moments": "none"}, "notes_on_the_results": {"notes": ["The remaining notes are on the crystal's structure and ground state.", "The crystal lies 14 meV per atom above another structure of this formula, one from the Materials Project in space group Immm."]}, "run_times": {"this_property": ["Our DFT code, r²SCAN single point with Bader charges (8 atoms, 630 k-points): 42 s on 4 vCPUs (AMD EPYC)."]}}